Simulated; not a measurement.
{"formula": "Lu2O3", "space_group": "Ia-3", "property": "pair of antisites", "of": {"defect": "Lu and O on each other's sites", "charge": 0}, "method": {"name": "r²SCAN supercell, relaxed in a fixed cell", "program": "dft", "known_error": "It wasn't checked against measurement; in seven tests a larger cell changed it by up to 0.34 eV, and may change it by more where the two atoms aren't neighbours or leave their sites."}, "notes": ["DFT relaxed at least one pair, and any others may have been relaxed only by a learned potential (PET-OMat).", "Only the neutral defect was calculated, though in a crystal with a gap a charged one may cost less.", "The remaining notes are on the crystal's structure and ground state.", "The gap in r²SCAN is typically 20 to 30% too narrow, by our tests."], "caution": "The crystal's structure or ground state is in some doubt; see the notes after the results.", "values": {"energy_to_exchange_two_nearby_atoms_eV": null}, "structure": {"cell": {"a": 10.358}, "sites": [["Lu", "8a", 0, 0, 0], ["Lu", "24d", 0.2831, 0, 0.25], ["O", "48e", 0.0975, 0.1417, 0.6298]], "relaxed_in": "r²SCAN", "starting_structure": "a calculated one from the Materials Project"}, "ground_state": {"method": "r²SCAN", "program": "dft", "energy_above_hull_meV_per_atom": 0, "magnetic_order": "none"}, "notes_on_the_results": {"notes": ["Its energy isn't settled. No pair that was calculated stays exchanged: on relaxing, an atom goes back to its own site, or to another site of its element, or a like atom takes the site that it left.", "The remaining notes are on the crystal's structure and ground state.", "Learned potentials relaxed some other structures of this formula and put them higher, and DFT didn't calculate them, so one may still be lower."]}, "run_times": {"this_property": ["The learned potential PET-OMat, relaxations of a supercell with an antisite pair, 2 runs (80 atoms): 47 s (4 defect positions) and 3.1 min (10 defect positions) on 16 vCPUs.", "r²SCAN relaxation in a fixed cell, 11 runs (80 atoms, 2×2×2 k-mesh): from 9.4 min (4 steps) to 61 min (24 steps) on 16 vCPUs, summing to 4.9 h.", "r²SCAN single point, 22 runs (80 atoms, 2×2×2 k-mesh, spin-polarised): 2.3 to 22 min each on 16 vCPUs, summing to 2.4 h.", "r²SCAN single point, 2 runs (40 atoms): 17 s (16 k-points) and 51 s (54 k-points) on 4 vCPUs (AMD EPYC).", "Together these used 118 vCPU-hours.", "Its runs, timed or not, include those on the perfect crystal."]}}